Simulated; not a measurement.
{"material": "amorphous Si₇₇N₁₁H₇O₅ at 2.529 g/cm³", "family": "covalent amorphous films", "design": {"base": "Si", "second": "N", "second_percent": 11, "third": "H", "third_percent": 7, "fourth": "O", "fourth_percent": 5, "packing": 105}, "nominal_atomic_percent": {"H": 7.0, "N": 11.0, "O": 5.0, "Si": 77.0}, "method": "One cell of this glass, which learned potentials quenched from the melt and DFT then relaxed. One cell's values scatter about the glass's. Springs hindered gas molecules from forming while it was hot, and O from bonding to C or H. The density is an input. So fast a quench leaves far more dangling bonds than a real film has, and the composition may really crystallise or unmix. VASP then calculated the cells in r²SCAN+rVV10 at one k-point, without spin. A cell counts as relaxed if no force is over 0.15 eV/Å. A learned potential proposes how the ions follow a strain or a field, and directions in which it slides are pinned. That can leave one cell's modulus a fifth too high. The moduli are Voigt's averages, an upper bound. Neighbours are counted within 0.4 Å of the sum of their covalent radii but not across four-membered rings, and their means are over the atoms other than hydrogen. The mean bond length averages each kind of bond's median, and leaves out bonds to hydrogen. The formation energy is from the elements' crystals and molecules, whose runs had their own cutoff and k-meshes, with no correction. The electrons' responses are plain r²SCAN's. The spectrum is of independent electrons on a finer mesh, with the empty bands raised by HSE06's shift. The index is at 633 nm, from ε∞ in a finite field, with that spectrum's dispersion. A defect's absorption can pull a cell's index below √ε∞.", "check_against_measurements": {"summary": "Against measurements on deposited films, at their measured densities, this method's mean error, and its root-mean-square error in a change, were: Young's modulus 15% high and 31% (9 cases, and 4 with no value); index 31% high and 76% (10 cases, and 7 with no value); dielectric constant κ 4% low and 23% (13 cases, and 1 with no value). Over amorphous materials of all sorts, they were 1% high and 2% for 50 bond lengths, and 1% high and 13% for 53 coordination numbers. The index did no better than predicting no change. No formation energy or thermal conductivity was compared.", "properties": {"Young's modulus": {"bar": "missed, with an error in a change of 31%, against a bar of 22% and 143% for predicting no change", "least_change_taken_as_resolved": "37%"}, "dielectric constant κ": {"bar": "missed, with an error in a change of 23%, against a bar of 15% and 40% for predicting no change", "least_change_taken_as_resolved": "27%"}, "mean bond length": {"bar": "missed, with an error in a change of 2.7% among films, against a bar of 2% and 22% for predicting no change", "least_change_taken_as_resolved": "4%"}, "mean coordination number": {"bar": "missed, with an error in a change of 13% (15% among films), against a bar of 10% and 69% for predicting no change", "least_change_taken_as_resolved": "17%"}}, "failed": {"refractive index": "an error in a change of 76%, against a bar of 3.5% and 18% for predicting no change"}}, "atoms_in_the_cell": {"H": 7, "N": 11, "O": 6, "Si": 81}, "density_g_per_cm3": 2.529, "youngs_modulus_gpa": 118.174, "mean_coordination": 3.786, "mean_bond_length_angstrom": 2.195, "formation_energy_ev_per_atom": -0.165, "pressure_gpa": 2.988, "bulk_modulus_gpa": 84.806, "shear_modulus_gpa": 46.607, "hse06_gap_between_levels_at_gamma_ev": 0.588, "failures": ["It gave no response to a field. Its gap in r²SCAN is under 0.25 eV, which is too narrow for a finite field."], "structure_from_the_learned_potential": {"cubic_cell_side_angstrom": 11.846, "positions_angstrom": {"H": [[3.958, 7.773, 10.902], [7.277, 5.385, 11.223], [11.338, 4.338, 6.977], [1.226, 3.456, 8.183], [11.822, 10.615, 7.128], [6.626, 6.252, 9.398], [2.333, 8.746, 9.499]], "N": [[6.191, 8.681, 10.049], [0.226, 2.933, 2.773], [2.454, 1.513, 7.028], [10.48, 0.368, 5.236], [11.433, 1.756, 7.365], [8.142, 10.104, 11.43], [6.92, 7.764, 0.927], [1.016, 3.241, 5.499], [8.744, 7.456, 10.732], [11.572, 5.337, 4.191], [10.19, 3.015, 4.949]], "O": [[4.361, 2.467, 8.809], [7.062, 3.67, 1.405], [4.297, 4.73, 10.177], [4.487, 3.565, 0.921], [6.232, 4.205, 8.38], [6.131, 2.979, 10.787]], "Si": [[4.024, 11.447, 4.534], [9.39, 10.914, 5.44], [4.393, 6.923, 7.347], [5.661, 0.704, 1.376], [1.117, 6.151, 10.791], [1.072, 2.527, 7.054], [11.542, 6.658, 9.027], [4.28, 3.971, 4.33], [4.469, 9.52, 2.918], [8.664, 3.228, 4.108], [7.861, 8.091, 7.128], [0.898, 11.408, 9.673], [0.199, 5.881, 1.142], [4.126, 1.495, 7.496], [1.285, 3.84, 1.672], [9.694, 5.505, 1.27], [10.371, 5.117, 7.765], [8.232, 1.885, 7.524], [1.274, 9.106, 0.497], [8.386, 9.968, 3.633], [8.694, 3.507, 1.717], [7.616, 5.029, 5.214], [2.688, 5.325, 7.654], [6.235, 7.494, 8.731], [1.134, 6.171, 4.771], [10.174, 1.776, 6.181], [5.281, 3.6, 9.548], [2.378, 4.347, 5.519], [9.643, 4.091, 9.651], [8.705, 5.735, 11.056], [11.485, 8.078, 5.5], [10.669, 9.702, 6.889], [6.757, 3.618, 6.907], [3.589, 4.293, 2.114], [7.893, 11.061, 9.946], [2.81, 9.285, 4.646], [7.213, 1.432, 4.529], [10.079, 8.215, 9.88], [0.169, 8.044, 2.242], [9.035, 9.613, 8.42], [4.671, 6.218, 5.088], [3.034, 10.321, 1.301], [5.912, 2.865, 0.572], [6.635, 6.804, 3.924], [11.177, 1.18, 8.998], [6.934, 8.816, 5.099], [9.657, 10.338, 0.458], [9.782, 0.475, 1.641], [2.405, 0.738, 11.143], [5.511, 7.546, 1.928], [11.386, 2.871, 10.597], [1.065, 6.997, 7.145], [8.908, 1.335, 9.727], [2.147, 0.082, 6.02], [3.927, 1.327, 2.913], [4.426, 11.384, 11.579], [1.741, 2.983, 11.286], [11.472, 9.876, 10.929], [2.782, 8.53, 6.87], [4.51, 11.034, 7.979], [7.594, 0.097, 2.628], [10.259, 6.558, 4.163], [8.215, 7.127, 2.043], [2.65, 4.634, 9.919], [3.441, 6.562, 1.49], [2.497, 7.969, 10.782], [0.627, 9.578, 4.013], [7.509, 0.013, 6.366], [9.606, 2.097, 0.035], [2.091, 0.556, 1.607], [7.444, 8.486, 11.286], [9.777, 8.783, 2.173], [9.148, 6.341, 6.286], [2.249, 10.518, 7.888], [11.651, 3.626, 4.328], [0.084, 1.176, 2.595], [5.616, 10.556, 5.983], [5.684, 10.384, 9.848], [5.318, 2.336, 5.579], [0.199, 0.002, 4.579], [3.004, 7.144, 3.703]]}}, "structure_relaxed_by_dft": {"cubic_cell_side_angstrom": 11.846, "positions_angstrom": {"H": [[4.078, 7.743, 10.998], [7.368, 5.27, 11.094], [11.369, 4.345, 6.84], [1.197, 3.41, 8.171], [0.007, 10.503, 7.095], [6.678, 6.242, 9.425], [2.537, 8.931, 9.644]], "N": [[6.181, 8.674, 10.054], [0.224, 2.931, 2.74], [2.463, 1.466, 7.022], [10.512, 0.259, 5.248], [11.42, 1.683, 7.366], [8.143, 10.118, 11.408], [6.868, 7.84, 0.978], [0.972, 3.14, 5.494], [8.73, 7.492, 10.796], [11.505, 5.241, 4.2], [10.165, 2.878, 4.899]], "O": [[4.385, 2.439, 8.816], [7.004, 3.773, 1.43], [4.308, 4.738, 10.15], [4.445, 3.653, 0.887], [6.268, 4.197, 8.403], [6.12, 2.995, 10.805]], "Si": [[4.088, 11.586, 4.554], [9.385, 10.822, 5.409], [4.353, 6.835, 7.364], [5.66, 0.763, 1.356], [1.23, 6.258, 10.855], [1.06, 2.45, 7.059], [11.508, 6.591, 9.178], [4.193, 3.796, 4.253], [4.505, 9.823, 2.963], [8.625, 3.179, 4.11], [7.808, 8.082, 7.126], [0.896, 11.38, 9.684], [0.192, 5.936, 1.151], [4.131, 1.467, 7.504], [1.263, 3.884, 1.653], [9.702, 5.533, 1.341], [10.284, 5.091, 7.484], [8.25, 1.818, 7.541], [1.331, 9.112, 0.58], [8.341, 9.957, 3.587], [8.635, 3.554, 1.715], [7.655, 5.009, 5.25], [2.65, 5.222, 7.66], [6.199, 7.456, 8.754], [1.05, 6.05, 4.813], [10.17, 1.674, 6.167], [5.289, 3.593, 9.546], [2.339, 4.245, 5.493], [10.15, 4.622, 9.663], [8.756, 5.782, 11.103], [11.495, 8.002, 5.427], [10.689, 9.602, 6.863], [6.845, 3.611, 6.956], [3.543, 4.431, 2.04], [7.895, 11.007, 9.894], [2.908, 9.187, 4.675], [7.174, 1.38, 4.542], [10.074, 8.235, 9.935], [0.12, 8.103, 2.271], [9.05, 9.557, 8.402], [4.621, 6.109, 5.066], [3.003, 10.444, 1.339], [5.879, 2.931, 0.587], [6.546, 6.782, 3.922], [11.159, 1.141, 9.01], [6.903, 8.782, 5.07], [9.655, 10.37, 0.439], [9.75, 0.546, 1.562], [2.419, 0.761, 11.108], [5.475, 7.802, 2.037], [11.382, 2.873, 10.564], [0.992, 6.854, 7.256], [8.91, 1.212, 9.721], [2.144, 0.032, 5.98], [3.923, 1.432, 2.881], [4.439, 11.409, 11.569], [1.73, 3.001, 11.269], [11.519, 9.846, 10.974], [2.709, 8.454, 6.938], [4.489, 10.993, 7.979], [7.578, 0.114, 2.603], [10.287, 6.525, 3.974], [8.167, 7.123, 2.084], [2.651, 4.653, 9.946], [3.412, 6.738, 1.583], [2.634, 8.046, 10.863], [0.719, 9.556, 4.054], [7.527, 11.799, 6.371], [9.515, 2.203, 11.811], [2.082, 0.679, 1.575], [7.419, 8.51, 11.324], [9.743, 8.796, 2.123], [9.16, 6.478, 6.13], [2.227, 10.488, 7.87], [11.618, 3.538, 4.311], [0.055, 1.177, 2.546], [5.61, 10.529, 5.984], [5.673, 10.376, 9.84], [5.357, 2.363, 5.651], [0.225, 11.827, 4.528], [2.864, 7.052, 3.795]]}}, "run_times": ["melt and quenches on learned NEPs in LAMMPS, and an anneal on PET-MAD-S 1.6, 6 runs (101 to 108 atoms): 2,408 to 6,340 s each on 4 vCPUs (AMD EPYC, Intel Xeon).", "r²SCAN+rVV10 relaxation in VASP, 6 runs (101 to 108 atoms): 519 to 2,473 s each on 16 vCPUs (AMD EPYC, Intel Xeon).", "r²SCAN response to a field in VASP, 2 runs (101 to 107 atoms): 3,436 to 4,043 s each on 16 vCPUs (AMD EPYC).", "r²SCAN+rVV10 force constants in VASP (101 atoms): 1,173 s on 16 vCPUs (AMD EPYC).", "r²SCAN+rVV10 elastic constants in VASP, 6 runs (101 to 108 atoms): 946 to 1,904 s each on 16 vCPUs (AMD EPYC, Intel Xeon).", "HSE06 levels in VASP, 4 runs (101 to 108 atoms): 131 to 189 s each on 16 vCPUs (AMD EPYC).", "r²SCAN optical spectrum in VASP, 4 runs (101 to 108 atoms): 651 to 914 s each on 16 vCPUs (AMD EPYC).", "r²SCAN+rVV10 force constants in VASP, with no result: 341 s on 16 vCPUs (Intel Xeon).", "r²SCAN response to a field in VASP, with no result, 2 runs: 56 to 132 s each on 16 vCPUs (AMD EPYC, Intel Xeon)."]}